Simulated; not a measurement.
{"formula": "In7GeIrO8", "space_group": "F-43m", "property": "orbital make-up of the electronic states", "method": {"name": "r²SCAN, with Löwdin's projections of the states", "program": "our DFT code", "known_error": "In our tests on 61 crystals, our DFT code and VASP agreed within 0.05 eV on a centre and 1 point on a share nine times in ten, but another choice of orbitals often changes a share by 10 to 60% of itself, and typically moves a centre by 0.1 eV, or by 0.3 for an early metal's d and 0.7 for a metal's p."}, "notes": ["Our DFT code projects the states on free atoms' orbitals, made orthogonal by Löwdin's method, and our own script averages over energy, so counts and shares are approximate.", "A shell's centre is the mean energy of the middle 80% of its filled states, over all its element's atoms, and its marks are the means around their 10% and 90% points. Its count includes its share of the bonds, so a formally empty shell has one too.", "What a shell has below the lowest energy that is counted, as in the 2s bands of N, O and F, is left out, so its count can be short.", "Energies are from the valence-band top, and states are counted down to −12 eV, or −17 for In 5s and Ge 4s. A shell may have gaps between its marks, so its centre is a mean and needn't be a level. Weight in a distant band can pull a mark far out, and the centre too.", "The shares of the highest filled and the lowest empty state are means over any states that are degenerate with them. Those within 0.3 eV can differ, since a flatter band nearby can outweigh that state.", "The rest of the states lies in shells that aren't named, such as most elements' outer s, or in no orbital, as between the atoms. Most metals' empty p shells aren't projected on, so their neighbours' counts and shares take in part of that weight.", "These states are calculated without spin–orbit coupling, which would split In 5p and Ir 5d.", "The remaining notes are on the crystal's structure and ground state.", "The gap of an oxide of Zn, Cd, In or tetravalent Sn in r²SCAN is often half the real one."], "structure": {"cell": {"a": 10.162}, "sites": [["In", "4a", 0, 0, 0], ["In", "24g", 0.5006, 0.25, 0.25], ["Ge", "4b", 0.5, 0.5, 0.5], ["Ir", "4c", 0.25, 0.25, 0.25], ["O", "16e", 0.6011, 0.6011, 0.6011], ["O", "16e", 0.8796, 0.8796, 0.8796]], "relaxed_in": "r²SCAN", "starting_structure": "a calculated one from the Materials Project"}, "values": {"filled_shells": {"In 5s": {"electrons_per_atom": 0.9, "centre_eV": -4.1, "lower_mark_eV": -6.6, "upper_mark_eV": -0.1}, "In 5p": {"electrons_per_atom": 1.1, "centre_eV": -2.98, "lower_mark_eV": -5.9, "upper_mark_eV": -0.1}, "Ge 4s": {"electrons_per_atom": 0.6, "centre_eV": -8.27, "lower_mark_eV": -8.8, "upper_mark_eV": -6.9}, "Ge 4p": {"electrons_per_atom": 1.0, "centre_eV": -5.19, "lower_mark_eV": -6.4, "upper_mark_eV": -3.5}, "Ir 5d": {"electrons_per_atom": 8.2, "centre_eV": -1.22, "lower_mark_eV": -2.6, "upper_mark_eV": -0.8}, "O 2p": {"electrons_per_atom": 4.9, "centre_eV": -3.8, "lower_mark_eV": -6.2, "upper_mark_eV": -1.8}}, "shares_within_0.3_eV_of_the_valence_band_top_percent": {"In 5p": 35, "O 2p": 31, "In 5s": 28, "Ir 5d": 2, "the rest": 4}, "shares_within_0.3_eV_of_the_conduction_band_bottom_percent": {"In 5s": 39, "In 5p": 27, "O 2p": 7, "Ge 4s": 5, "the rest": 22}, "shares_of_the_highest_filled_state_percent": {"In 5p": 42, "O 2p": 28, "In 5s": 27, "the rest": 3}, "shares_of_the_lowest_empty_state_percent": {"In 5s": 40, "In 5p": 27, "Ge 4s": 6, "O 2p": 1, "the rest": 26}}, "ground_state": {"method": "r²SCAN", "program": "our DFT code", "energy_above_hull_meV_per_atom": 0, "magnetic_order": "none"}, "run_times": {"this_property": ["Our DFT code, r²SCAN single point with density of states (17 atoms, 5×5×5 k-mesh, 10×10×10 k-mesh for the density of states): 17 s on 16 vCPUs (AMD EPYC)."]}}